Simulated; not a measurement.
{"formula": "C6H2Cl3OTl", "space_group": "C2/c", "property": "Bader charges", "method": {"name": "r²SCAN+rVV10, with Bader's analysis of the density", "program": "our DFT code", "known_error": "In our tests on over 100 crystals, our DFT code's and VASP's mean charges of an element differed by 0.01 e in the median, and by about 0.3 e at most, in perchlorates, where our DFT code's match a calculation with all the electrons."}, "notes": ["Sites are numbered by element in the order of the structure's list, and are given only where an element's atoms differ by 0.05 e or more.", "A Bader charge is not an oxidation state: in a salt it's usually smaller, and in an alloy it also counts how the atoms share the space.", "Our own script averages the atoms' charges, and gives any maximum of the density on a bond between two like atoms of a non-metal or metalloid to those atoms.", "The values leave out spin–orbit coupling.", "The remaining notes are on the crystal's structure and ground state.", "The gap in r²SCAN+rVV10 is typically 20 to 30% too narrow, by our tests.", "With spin–orbit coupling a gap in r²SCAN+rVV10 is usually too narrow, so it needn't be nearer the real one than the gap without."], "caution": "The crystal's structure or ground state is in some doubt; see the notes after the results.", "structure": {"cell": {"a": 30.305, "b": 3.744, "c": 16.165, "beta": 121.79}, "sites": [["Tl", "8f", 0.0125, 0.2153, 0.1179], ["H", "8f", 0.1813, 0.3547, 0.9444], ["H", "8f", 0.2141, 0.2658, 0.7222], ["C", "8f", 0.0995, 0.3952, 0.0327], ["C", "8f", 0.1188, 0.3385, 0.9706], ["C", "8f", 0.1371, 0.4572, 0.6238], ["C", "8f", 0.1692, 0.409, 0.9952], ["C", "8f", 0.1878, 0.3807, 0.6514], ["C", "8f", 0.2035, 0.4502, 0.5866], ["O", "8f", 0.0516, 0.326, 0.0074], ["Cl", "8f", 0.0756, 0.1749, 0.8539], ["Cl", "8f", 0.1187, 0.3571, 0.7064], ["Cl", "8f", 0.2331, 0.1468, 0.3789]], "relaxed_in": "r²SCAN+rVV10", "starting_structure": "a measured one from the Crystallography Open Database"}, "values": {"mean_charges_e": {"Tl": 0.77, "H": 0.11, "C": 0.18, "O": -1.25, "Cl": -0.27}, "charges_of_unlike_sites_e": {"C1": 0.81, "C2": 0.03, "C3": 0.04, "C4": 0.06, "C5": 0.06, "C6": 0.07}, "mean_basin_volumes_Å3": {"Tl": 28.9, "H": 6.0, "C": 9.4, "O": 14.1, "Cl": 27.6}}, "ground_state": {"method": "r²SCAN+rVV10", "program": "our DFT code", "energy_above_hull_meV_per_atom": 316, "magnetic_order": "none"}, "notes_on_the_results": {"notes": ["The remaining notes are on the crystal's structure and ground state.", "The ground state's band edges weren't searched for again with spin–orbit coupling, so its gap with that may be too wide."]}, "run_times": {"this_property": ["Our DFT code, r²SCAN+rVV10 single point with Bader charges (52 atoms, 80 k-points): 55 s on 16 vCPUs (AMD EPYC)."]}}